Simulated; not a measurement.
{"title": "On GaF₃(01-12) at its fivefold site, TiCl₄ hands one Cl to one Ga atom that has 1 already, and leaves with one of the surface's halogen atoms", "sort": "barrier of a ligand exchange", "process": "A model of a step in thermal atomic layer etching. Materials and reagents are varied systematically, so this pair needn't be a known or workable etch.", "equation": "F* + TiCl₄ → Cl* + TiFCl₃", "notation": "A star marks what is bound to the surface. Each gas is the one written molecule, though some would condense or form dimers, as those of Al and Ga do strongly.", "surface": "GaF₃(01-12) at its fivefold site. The reacting atom is one of the top Ga atoms, chosen for its low coordination. Before any exchange it has 5 F as neighbours, of which no F is terminal. Only paths that hand the ligand to that atom were searched. It already carries 1 Cl in place of as many of the surface's F, in the lowest form that a search with the potential and DFT's relaxations found. That state may be metastable, since the learned potential met a form 0.21 eV below its own lowest, in which a ligand was no longer bonded to the reacting atom, and which DFT didn't calculate.", "series": [{"series": "On fluorides and fluorinated surfaces, TiCl₄ hands one Cl to a metal atom that has 1 already, and leaves with one of the surface's halogen atoms", "what_changes": "the surface", "here": "GaF₃(01-12) at its fivefold site"}, {"series": "On GaF₃(01-12) at its fivefold site, a reagent hands one Cl to one Ga atom that has 1 already, and leaves with one of the surface's halogen atoms", "what_changes": "the reagent", "here": "TiCl₄"}, {"series": "On GaF₃(01-12) at its fivefold site, TiCl₄ hands one Cl after another to one Ga atom", "what_changes": "the number that the atom has already", "here": 1}], "method": {"slab": "The slab was cut from the crystal, at r²SCAN+rVV10's lattice, as a stoichiometric and nonpolar one whose ending the learned potential PET-MAD chose. Both its sides were relaxed in r²SCAN+rVV10 before its lowest atoms were held. For this record DFT relaxed all but the 56 held atoms of the slab's 192 (Ga₄₈ClF₁₄₃), in a periodic cell of 14.21 by 14.21 Å at 86° (2.01 nm²) that is 27.5 Å high.", "dft": "Plane-wave PAW DFT, with a cutoff of 570 eV (around which the plane waves fade out), the Γ point alone, Gaussian smearing of 0.02 eV and a dipole correction. Each gas is one molecule in a box, at the same cutoff. Structures were converged on r²SCAN+rVV10's own forces, to 0.03 eV/Å unless a doubt says otherwise, by our optimiser, in which a learned potential only chooses the next point. Each energy is then a single point with a search for lower electronic states, magnetic ones included. The values in HSE06-D3(BJ), rev-vdW-DF2, RPBE and ωB97M-V are such single points on r²SCAN+rVV10's structures, and not those methods' own minima or saddles. RPBE has no dispersion term, so can put a state that dispersion binds, as it does a large adsorbed molecule, far too high.", "search": "Paths were searched with the potential PET-MAD (PET-MAD-S 1.6, learned from r²SCAN without spin), with D3(BJ) added. From 64 choices of reacting atoms it relaxed 378 poses with the bonds half made, tried to climb from 64 of them to saddles, and drove the bonds from 78 other starts, and found 3 paths, repeats included. The choices were of these sorts: Ti goes to a terminal F that isn't bonded to that Ga atom; Ti goes to a bridging F of the same Ga atom; Ti goes to a bridging F that isn't bonded to that Ga atom. One of the lowest paths was then tried in the DFT run that was kept. A path, or another reaction altogether, may exist. Where a path's products lie above its saddle, it was ranked mostly by their energy in the potential.", "zero_point_terms": "They are harmonic, from the vibrations of 18 atoms at and around the reacting bonds, with all the others held.", "warnings": "The optimiser's points go through the program's interface for dynamics, which can warn of a trajectory's energy whenever the search jumps to an unrelated structure. A real change of electronic state at a given structure shows against its single point, and is then listed as a doubt."}, "known_errors": ["This sort missed our check against the temperatures at which chlorosilanes begin to exchange Cl for F on fluoride powders, which tests only an order. Over 14 cases, the path's highest point over the free reagent in r²SCAN+rVV10 put 16 of 22 like pairs (73%) in the measured order, where the mark was 75% and chance gives 50%. No other reagent or sort of surface was tested. Si(CH₃)₄, which doesn't react, lay above SiCl₄ on 5 of the 5 fluorides that have both values, where the mark was 5 of 6. No single step's measured barrier was found.", "A search with twice the effort and another seed led DFT to a highest saddle or a product over 0.1 eV lower in 8 of 28 repeated cases (by up to 1.19 eV), and to another sort of outcome in 3. On bare oxides alone, it found a lower one in 4 of 7. A finer k-mesh changed 14 cases' energies by 0.003 eV on average (0.4% of their mean size), and by at most 0.01.", "Molecules and crystals passed our check of the changes between like cases, against measured or tabulated enthalpies, which include the vibrations that these energies lack. r²SCAN+rVV10's mean errors, with their shares of the enthalpies' mean size, were 0.17 eV (5%) for 19 sublimations of halides, 0.10 eV (9%) for 13 gaseous dimers and adducts, 0.31 eV (33%) for 9 gas reactions that each exchange two to four F for Cl (half of it from InF₃ alone) and 0.33 eV (35%) for 4 reactions that form gaseous acetylacetonates. In the first two groups its values mostly lie above the enthalpies. On r²SCAN+rVV10's structures the four shares were 4, 8, 50 and 52% in HSE06-D3(BJ); 11, 10, 39 and 46% in rev-vdW-DF2; 43, 42, 41 and 53% in RPBE; 4, 5, 35 and 24% in ωB97M-V.", "Energies are electronic ones, extrapolated to no smearing, with no zero-point, thermal or entropy terms and no spin–orbit coupling. They hold for this slab and coverage, and the slab's size wasn't varied for this case.", "No deeper bound state was searched for in this case."], "reacting_bonds": {"where_the_product's_search_began": "Ti goes to a bridging F of the same Ga atom", "bonds_to_form": ["Cl194–Ga44", "Ti193–F96"], "bonds_to_break": ["Ti193–Cl194"], "bonds_free_to_break_or_stay": ["F96–Ga15", "F96–Ga44"]}, "outcome": "No path for this step was found, so the barrier is unknown. The search ended thus: “The path has a hump, at which no saddle was found.” The product is the lowest that a separate search with the potential found, relaxed by DFT.", "values": [{"quantity": "barrier", "definition": "No path was found.", "eV": null}, {"quantity": "adsorption energy", "definition": "The energy of the adsorbed complex less that of the reactants apart. It's negative where the gas binds. That state is a chemically bound adduct, with Ti193–F177 formed. Only places near the reacting sites were searched.", "eV": {"r²SCAN+rVV10": -1.7, "HSE06-D3(BJ)": -1.47, "rev-vdW-DF2": -1.25, "RPBE": 0.2, "ωB97M-V": -1.6}, "agreement": "The slab's 4 methods with dispersion agree on the sign, and span 0.45 eV, or 26% of r²SCAN+rVV10's value. RPBE, without dispersion, has the opposite sign to r²SCAN+rVV10.", "zero_point_term_to_add_eV": {"r²SCAN+rVV10": 0.05}}, {"quantity": "reaction energy", "definition": "The energy of the products apart less that of the reactants apart. It's negative where the step releases energy.", "eV": {"r²SCAN+rVV10": 0.03, "HSE06-D3(BJ)": 0.02, "rev-vdW-DF2": 0.0, "RPBE": 0.23, "ωB97M-V": 0.0}, "agreement": "The slab's 4 methods with dispersion span 0.03 eV.", "zero_point_term_to_add_eV": {"r²SCAN+rVV10": 0.0}}], "states": {"about": "All of these are r²SCAN+rVV10's, unless a key names another method. An atom's number is its place in the cell, and a bonded neighbour is any atom within about 1.3 times the sum of the covalent radii, which at a saddle can be a mere contact. Energies count from the surface before the step, with any arriving gas far away. A slab's gap and edges are those of the whole thin slab at its k-points, surface states and underside included, so they aren't the material's own. Where a molecule has no bound empty level, its LUMO is a state of its box. The dipole is the whole cell's, and is positive where its positive end is on top.", "in_order": [{"state": "the surface before the step", "is": "a minimum", "lengths_Å": {"F96–Ga15": 1.94, "F96–Ga44": 1.88}, "bonded_neighbours_Å": {"Ga15": "F177 1.74, F96 1.94, F98 1.94, F100 1.94, F97 1.96, F138 2.00", "Ga44": "F172 1.86, F175 1.88, F96 1.88, F173 1.91, F171 1.92, Cl192 2.53", "F96": "Ga44 1.88, Ga15 1.94"}, "bader_charges_e": {"Ga15": 2.22, "Ga44": 2.17, "F96": -0.74}, "gap_eV": {"r²SCAN+rVV10": 4.18, "HSE06-D3(BJ)": 5.29}, "band_edges_from_the_vacuum_eV": {"r²SCAN+rVV10": {"highest_filled": -9.69, "lowest_empty": -5.51}, "HSE06-D3(BJ)": {"highest_filled": -10.44, "lowest_empty": -5.14}}, "dipole_e_Å": 0.33}, {"state": "the arriving gas", "is": "a molecule of TiCl₄", "lengths_Å": {"Ti193–Cl194": 2.17}, "bonded_neighbours_Å": {"Ti193": "Cl194 2.17, Cl197 2.17, Cl196 2.17, Cl195 2.17", "Cl194": "Ti193 2.17"}, "bader_charges_e": {"Ti193": 2.03, "Cl194": -0.51}, "homo_lumo_gap_eV": {"r²SCAN+rVV10": 4.07, "HSE06-D3(BJ)": 5.11}}, {"state": "the adsorbed complex", "is": "a minimum off the path, the lowest that was found with the gas whole, which may lie at another site", "energy_eV": -1.7, "lengths_Å": {"Ti193–Cl194": 2.39, "Ti193–F177": 1.94, "Cl196–Ga31": 2.42}, "bonded_neighbours_Å": {"Ga31": "F139 1.86, F142 1.86, F140 1.91, F138 1.93, F141 1.95, Cl196 2.42", "F177": "Ga15 1.86, Ti193 1.94", "Ti193": "F177 1.94, Cl197 2.14, Cl195 2.15, Cl194 2.39, Cl196 2.42", "Cl194": "Ti193 2.39, Ga29 2.42", "Cl196": "Ga31 2.42, Ti193 2.42"}, "bader_charges_e": {"Ga31": 2.18, "F177": -0.73, "Ti193": 2.12, "Cl194": -0.53, "Cl196": -0.55, "sum over the atoms from the gas": 0.21}, "gap_eV": {"r²SCAN+rVV10": 3.21, "HSE06-D3(BJ)": 4.28}, "dipole_e_Å": 1.08, "other_bonds_since_the_reactants": "Ga29–Cl194, Ga31–Cl196 and F177–Ti193 formed"}, {"state": "the surface after the step", "is": "a minimum", "lengths_Å": {"Cl194–Ga44": 2.26}, "bonded_neighbours_Å": {"Ga15": "F177 1.75, F138 1.95, F97 1.96, F100 1.96, F98 1.96, Cl194 2.35", "Ga44": "F172 1.88, F171 1.89, F175 1.91, F173 1.91, Cl194 2.26, Cl192 2.58", "Cl194": "Ga44 2.26, Ga15 2.35"}, "bader_charges_e": {"Ga15": 2.14, "Ga44": 2.07, "Cl194": -0.53}, "gap_eV": {"r²SCAN+rVV10": 4.0, "HSE06-D3(BJ)": 5.21}, "band_edges_from_the_vacuum_eV": {"r²SCAN+rVV10": {"highest_filled": -9.48, "lowest_empty": -5.48}, "HSE06-D3(BJ)": {"highest_filled": -10.32, "lowest_empty": -5.11}}, "dipole_e_Å": 0.35, "other_bonds_since_the_reactants": "Ga15–Cl194 formed"}, {"state": "the leaving gas", "is": "a molecule of TiCl₃F", "lengths_Å": {"Ti193–F96": 1.74}, "bonded_neighbours_Å": {"F96": "Ti193 1.74", "Ti193": "F96 1.74, Cl195 2.18, Cl196 2.18, Cl197 2.18"}, "bader_charges_e": {"F96": -0.59, "Ti193": 2.13}, "homo_lumo_gap_eV": {"r²SCAN+rVV10": 4.17, "HSE06-D3(BJ)": 5.21}}]}, "structures": {"about": "Positions in Å of the reacting groups and the atoms that hold them, with the vacuum along +z. The minima and saddles are r²SCAN+rVV10's. The slab is periodic in its plane, so two bonded atoms may be printed a cell apart.", "the surface before the step": "Ga15 11.94 7.77 15.13; Ga44 15.56 7.81 14.82; F96 13.81 7.36 15.37; F97 12.42 9.55 14.47; F98 12.13 7.23 13.27; F100 11.48 5.91 15.48; F138 10.03 8.04 14.60; F171 17.23 8.24 13.99; F172 15.16 9.56 15.34; F173 14.86 8.11 13.07; F175 15.87 5.99 14.46; F177 11.62 8.37 16.73; Cl192 17.27 7.89 16.68", "the surface after the step": "Ga15 11.71 7.81 15.13; Ga44 15.61 7.81 14.88; F97 12.39 9.56 14.59; F98 12.14 7.26 13.30; F100 11.30 5.91 15.40; F138 9.97 8.13 14.32; F171 17.24 8.22 14.01; F172 15.25 9.60 15.32; F173 14.84 8.05 13.14; F175 15.89 5.97 14.50; F177 11.02 8.30 16.66; Cl192 17.41 7.96 16.73; Cl194 13.79 7.31 16.11"}, "run_times": ["search for low forms with the learned potential PET-MAD and D3(BJ), 2 runs (192 atoms): 2,351 to 2,413 s each on 16 vCPUs (AMD EPYC).", "r²SCAN+rVV10 relaxation, with the learned potential PET-MAD choosing the steps, 14 runs (192 to 197 atoms): 59 to 474 s each on 16 vCPUs (AMD EPYC, AMD EPYC 9755, Intel Xeon 6975P-C, Intel Xeon Platinum 8375C).", "r²SCAN+rVV10 single point, with a search for lower electronic states, 14 runs (192 to 197 atoms): 106 to 371 s each on 16 vCPUs (AMD EPYC, AMD EPYC 9755, Intel Xeon, Intel Xeon 6975P-C).", "search for a molecule's low forms with the learned potential OrbMol-v2, 2 runs (5 atoms): 14 to 16 s each on 8 vCPUs (AMD EPYC).", "search for the step's paths with the learned potential PET-MAD and D3(BJ), 2 runs (197 atoms): 11,176 to 15,192 s each on 16 vCPUs (Intel Xeon).", "r²SCAN+rVV10 relaxation of a molecule in the DFT code, with the learned potential PET-MAD choosing the steps, 3 runs (5 atoms): 20 to 23 s each on 8 vCPUs (AMD EPYC).", "r²SCAN+rVV10 single point of a molecule in the DFT code, with a search for lower electronic states, 5 runs (5 atoms): 30 to 44 s each on 8 vCPUs (AMD EPYC).", "r²SCAN+rVV10 search for saddles and their ends in the DFT code, with the learned potential PET-MAD choosing the steps, 2 runs (197 atoms): 4,524 to 11,738 s each on 16 vCPUs (Intel Xeon 6975P-C).", "search for the lowest product with the learned potential PET-MAD and D3(BJ) (197 atoms): 875 s on 16 vCPUs (AMD EPYC).", "rev-vdW-DF2 single point of a molecule in the DFT code, with a search for lower electronic states, 4 runs (5 atoms): 15 to 27 s each on 8 vCPUs (AMD EPYC).", "RPBE single point of a molecule in the DFT code, with a search for lower electronic states, 4 runs (5 atoms): 8 to 14 s each on 8 vCPUs (AMD EPYC).", "HSE06-D3(BJ) single point of a molecule in the DFT code, with a search for lower electronic states, 2 runs (5 atoms): 21 to 23 s each on 8 vCPUs (AMD EPYC).", "ωB97M-V single point of a molecule in the DFT code, with a search for lower electronic states, 2 runs (5 atoms): 53 to 58 s each on 8 vCPUs (AMD EPYC).", "rev-vdW-DF2 single point, with a search for lower electronic states, 7 runs (192 to 197 atoms): 71 to 195 s each on 16 vCPUs (AMD EPYC, AMD EPYC 9755, Intel Xeon, Intel Xeon 6975P-C).", "RPBE single point, with a search for lower electronic states, 7 runs (192 to 197 atoms): 50 to 143 s each on 16 vCPUs (AMD EPYC, AMD EPYC 9755, Intel Xeon 6975P-C).", "HSE06-D3(BJ) single point, with a search for lower electronic states, 4 runs (192 to 197 atoms): 22 to 24 s each on one H100.", "ωB97M-V single point, with a search for lower electronic states, 4 runs (192 to 197 atoms): 57 to 64 s each on one H100.", "r²SCAN+rVV10 force constants by finite differences in the DFT code, 4 runs (192 to 197 atoms): 2,462 to 4,603 s each on 16 vCPUs (AMD EPYC 9755, Intel Xeon 6975P-C).", "r²SCAN+rVV10 force constants by finite differences in the DFT code, 2 runs (5 atoms): 84 to 97 s each on 8 vCPUs (AMD EPYC).", "HSE06-D3(BJ) single point, with a search for lower electronic states, 3 runs (192 atoms): 20 to 22 s each on one H200.", "ωB97M-V single point, with a search for lower electronic states, 3 runs (192 atoms): 55 to 58 s each on one H200.", "r²SCAN+rVV10 relaxation of a molecule in the DFT code, with the learned potential OrbMol-v2 choosing the steps, 2 runs (5 atoms): 15 to 17 s each on 16 vCPUs (AMD EPYC).", "HSE06-D3(BJ) single point of a molecule in the DFT code, with a search for lower electronic states (5 atoms): 10 s on one H100.", "ωB97M-V single point of a molecule in the DFT code, with a search for lower electronic states, 2 runs (5 atoms): 13 to 16 s each on one H200.", "HSE06-D3(BJ) single point of a molecule in the DFT code, with a search for lower electronic states (5 atoms): 14 s on one H200."]}